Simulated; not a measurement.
{"formula": "Ca3Fe2Si3O12", "space_group": "Ia-3d", "property": "magnetocrystalline anisotropy and orbital moments", "method": {"name": "r²SCAN with spin–orbit coupling, by second variation with a local stand-in for r²SCAN's exchange–correlation kernel in the spins' response", "program": "dft", "known_error": "We haven't tested its orbital moments against measurements."}, "notes": ["In the calculated order, spins are opposed in half of the Fe–Fe pairs at 5.23 Å and in all at 6.04 Å. The real crystal's pattern can be another.", "The crystal and its order are cubic, so to second order in the coupling no direction is favoured. The fourth-order constant that is left isn't calculated.", "Orbital moments are means over a site's atoms, within atomic spheres, in second variation, and positive where parallel to the atom's spin.", "The finest k-mesh has 8 points, with 895 empty bands and a smearing of 0.05 eV.", "The remaining notes are on the crystal's structure and ground state.", "In our tests on oxides, the gap in r²SCAN with a U missed measured ones by 0.5 eV on average, and was about as often too wide as too narrow.", "r²SCAN+U can choose the wrong magnetic order, or give one to a crystal that really has none."], "values": {"anisotropy_constant_MJ_per_m3": null, "orbital_moments_μB": {"spins along a": {"Fe": 0.011}}}, "structure": {"cell": {"a": 12.071}, "sites": [["Ca", "24c", 0.125, 0, 0.25], ["Fe", "16a", 0, 0, 0], ["Si", "24d", 0.375, 0, 0.25], ["O", "96h", 0.0395, 0.049, 0.6558]], "relaxed_in": "r²SCAN+U (U = 2.5 eV on Fe)", "starting_structure": "a measured one from the Crystallography Open Database"}, "ground_state": {"method": "r²SCAN+U", "program": "dft", "energy_above_hull_meV_per_atom": 0, "magnetic_order": "antiferromagnetic"}, "notes_on_the_results": {"notes": ["Spin–orbit coupling is added to the collinear state by second variation. In r²SCAN the spin moments within atomic spheres are Fe ±3.99, O ±0.09 μB. This calculation leaves out the U, so its moments and gap differ from the ground state's. Without spin–orbit coupling, and on a rough k-mesh, the gap is about 2.0 eV."]}, "run_times": {"this_property": ["r²SCAN single point with force-theorem magnetic anisotropy (160 atoms, 2×2×2 k-mesh, spin-polarised): 28 min on 16 vCPUs (AMD EPYC)."]}}